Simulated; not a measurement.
{"property": "formation energy and charge levels of a defect in a 2D semiconductor or insulator", "host": "monolayer PdSe₂ (pentagonal)", "formula": "PdSe2", "defect": "Ni on a site of Se", "symbol": "Ni_Se", "series": ["Atoms on a site of Se, in monolayer PdSe₂, with what is put in changing", "Monolayers with Ni on the site of an anion, with the host changing"], "method": "Plane-wave PAW DFT in our DFT code, on a free-standing monolayer that repeats only in its plane, with no symmetry and no vibrations. r²SCAN+rVV10 made 87 rough relaxations in a cell of 48 sites at one k-point, from different sites, remade bonds, random moves and net spins, and from the lowest neutral shapes among 120 relaxations in a learned potential. The search had no starts from the learned potential PET-MAD. In 3,051 other cases its starts gave a neutral form over 0.1 eV (4% of a typical gap) below the other first starts' in 1.0%, and such a form of another defect in 2.4%. That test covered only neutral states. r²SCAN+rVV10 relaxed the lowest few at each charge in the main cell of 72 sites at Γ, and HSE06, which has no dispersion here, relaxed the lowest few of those, and each charge's shape at the next. r²SCAN+rVV10 also tried HSE06's lowest. rev-vdW-DF2 relaxed only r²SCAN+rVV10's lowest, or failing that HSE06's. Each of these three functionals has its own lattice, which is held. Forces were brought under 0.025 eV/Å. The charges from −2 to +2 were tried. The screened hybrid is a single point on HSE06's structure. It is r²SCAN with a share of exact exchange that follows the sheet's calculated screening, from 7% at short range to 100% at long range. Spin–orbit coupling is only in the values that name it, which are single points with any moment along the normal. Each listed charge's lowest state in the main cell was tested by our DFT code's search for lower electronic states. A charged cell is corrected to a lone defect by our own form of the dielectric-slab correction (after Komsa and others, Phys. Rev. X 4, 031044), with r²SCAN+rVV10's static polarisabilities and the far atoms' potentials.", "lab_check_and_known_error": "This kind missed its lab check for levels, sites and ionisation energies, and passed it for the type of doping. The levels were measured by tunnelling in Mo and W dichalcogenides on substrates, while these sheets are free, and are themselves uncertain by 0.1 to 0.35 eV. With spin–orbit shifts added, HSE06's one-electron levels missed 21 measured depths by 0.30 eV on average (14% of the gap, against a mark of 10%), mostly by being shallower, and ordered 87% of clearly different pairs rightly. Its charge transition levels missed 12 by 0.29 eV (15%), the screened hybrid's by 0.27 (14%), and both ordered only 55% rightly. HSE06 had the measured type of doping in 24 of 26 cases, and the site, shape or spin in 10 of 14, some of them measured on thicker crystals, and two hosts' ionisation energies missed by 3% on average. Before doubtful measurements were set aside those were 25 of 29, 10 of 15 and, for three hosts, 6%. No formation energy was checked against a measurement. In r²SCAN+rVV10, and mostly in Mo and W dichalcogenides, a cell about twice as large moved formation energies and levels by 0.02 eV on average (under 1% of the mean energy or gap), though a shallow carrier's can move by 0.2. In that functional VASP repeated 49 formation energies to 0.02 eV on average (0.7% of their mean size), and 99 levels to under 0.01 eV (0.3% of the gap). In 59 cases from across this kind, a search with three times the starts found an HSE06 state that was over 0.1 eV lower (4% of a typical gap) at 10 of 195 charges, by up to 0.85 eV, though at none in a Mo or W dichalcogenide.", "definitions": "A defect counts as named while its guests stay near their sites and no other atom leaves its own by most of a bond. Other defects of the same atoms, such as swaps, weren't searched in full. Charge transition levels are thermodynamic, between the lowest shapes and spins found at each charge, and include the weakly screened energy of charging a sheet in vacuum. Of the band gaps, only the screened hybrid's and G₀W₀'s have that energy too, so a level just beyond another method's edge (a negative depth) can be inside a free sheet's gap. The screened hybrid's depths can be a few tenths of an eV too large, as its gap is mostly wider than G₀W₀'s and lacks spin–orbit coupling. A substrate or a dielectric would narrow the gap, and make donors and acceptors shallower. A carrier spreads over the cell if its mean weight on the outer half of the atoms is over 60% of that on all. A charge that is only such a carrier isn't counted, and a method that doesn't hold a charge has no value for its levels. A defect that is positive at mid-gap acts as a donor, and one that is negative as an acceptor, while a neutral one may still be a deep trap. There two charges are given where a level lies within 0.1 eV, and a neutral defect's spread carrier counts as given up. The screening length is 2π times the in-plane polarisability. One-electron levels are Kohn–Sham eigenvalues above that method's valence band, aligned by the far atoms with no charge correction. They're among the ten bands on either side of the last filled one, less those that spread over the cell. Without spin or spin–orbit coupling each holds two electrons. HSE06's solid reservoirs have r²SCAN+rVV10's cells, which are scaled to its own minimum unless they hold layers, chains or molecules. In a limit that is rich in one of the host's elements, the monolayer sets the other's, and no further compound is considered. A method in which the monolayer is unstable against its elements has no such limits. Heights count from the bent sheet, and nearest atoms are in Å from the defect's middle, with z along the normal. Moments are Hirshfeld's. A small v is a vacancy.", "notes": ["HSE06 suits metals poorly, so its formation energies that rest on metallic Pd are less sure, though the levels don't rest on that. In HSE06, r²SCAN+rVV10 and rev-vdW-DF2 that metal has a cohesion of about 3.0, 4.4 and 4.0 eV an atom.", "The functionals differ over magnetic metals, and HSE06 suits them least, so formation energies from metallic Ni are less sure, though the levels don't rest on that. In HSE06, r²SCAN+rVV10 and rev-vdW-DF2 that metal has 0.9, 0.7 and 0.6 μB, and a cohesion of 3.4, 4.8 and 4.9 eV an atom.", "Ni_Se(0) is counted, in r²SCAN+rVV10 and the runs that start from it, with another shape. There: One Ni lies 0.08 Å inwards and 0.30 Å sideways from a site of Se, with 2 Se at 2.20 and 2.71 Å and 2 Pd at 2.41 and 2.44 Å. The sheet bends by 0.3 Å across the cell.", "Ni_Se(0) has opposed moments in HSE06, which favours them, so it may be a broken-symmetry stand-in for the true spin state. Its largest moment is 0.9 μB there, and 0.0 in r²SCAN+rVV10.", "In HSE06 the level to the charge +2 lies well inside the valence band, and isn't listed.", "In HSE06 the level to the charge -2 lies well inside the conduction band, and isn't listed."], "host_values": {"lattice_constants_Å": {"HSE06": [5.681, 5.846], "r²SCAN+rVV10": [5.642, 5.846], "rev-vdW-DF2": [5.678, 5.882]}, "bonds_in_HSE06_Å": {"Se–Se": [2.37], "Pd–Se": [2.43, 2.44]}, "band_gap_eV": {"HSE06": 2.21, "screened hybrid": 2.8, "r²SCAN+rVV10": 1.61, "rev-vdW-DF2": 1.39, "r²SCAN+rVV10 with spin–orbit coupling": 1.6, "G₀W₀ from r²SCAN, on HSE06's structure": 2.54}, "valence_band_from_the_vacuum_eV": {"HSE06": -5.97, "screened hybrid": -6.3, "r²SCAN+rVV10": -5.61, "rev-vdW-DF2": -5.6, "r²SCAN+rVV10 with spin–orbit coupling": -5.61}, "static_screening_length_in_r²SCAN+rVV10_Å": 28.5, "formation_energy_eV_per_formula_unit": {"HSE06": -1.3, "r²SCAN+rVV10": -0.51, "rev-vdW-DF2": -0.38}}, "formation_energy_when_neutral_eV": {"caution": "Some of these results are doubtful; see the notes after them.", "from fcc Ni and solid Se (P3_121)": {"HSE06": 2.5, "r²SCAN+rVV10": 2.73, "rev-vdW-DF2": 2.43}, "on the two limits": "They are lower bounds, since a guest's own compounds with the host's elements may form first, which can raise them by several eV.", "Se-rich, with Ni from fcc Ni": {"HSE06": 2.5, "r²SCAN+rVV10": 2.73, "rev-vdW-DF2": 2.43}, "Pd-rich, with Ni from fcc Ni": {"HSE06": 1.85, "r²SCAN+rVV10": 2.48, "rev-vdW-DF2": 2.24}, "notes_on_the_results": {"caution": ["At the charge 0, r²SCAN+rVV10 has another shape or spin than HSE06, and rev-vdW-DF2 starts from that."]}}, "charge_with_the_Fermi_level_at_mid_gap": {"HSE06": "0", "screened hybrid": "0", "r²SCAN+rVV10": "0", "rev-vdW-DF2": "0"}, "charges_stable_within_the_gap": {"HSE06": [1, 0, -1], "screened hybrid": [1, 0, -1]}, "charge_transition_levels": [{"transition": "(+1/0)", "caution": "Some of these results are doubtful; see the notes after them.", "from_the_vacuum_eV": {"HSE06": -5.69, "screened hybrid": -5.92, "r²SCAN+rVV10": -5.83, "rev-vdW-DF2": -5.94, "r²SCAN+rVV10 with spin–orbit coupling": -5.83}, "above_the_valence_band_eV": {"HSE06": 0.28, "screened hybrid": 0.38, "r²SCAN+rVV10": -0.22, "rev-vdW-DF2": -0.34, "r²SCAN+rVV10 with spin–orbit coupling": -0.22}, "below_the_conduction_band_eV": {"HSE06": 1.93, "screened hybrid": 2.42, "r²SCAN+rVV10": 1.83, "rev-vdW-DF2": 1.73, "r²SCAN+rVV10 with spin–orbit coupling": 1.83}, "notes_on_the_results": {"caution": ["At the charge 0, r²SCAN+rVV10 has another shape or spin than HSE06, and rev-vdW-DF2 starts from that."]}}, {"transition": "(0/-1)", "caution": "Some of these results are doubtful; see the notes after them.", "from_the_vacuum_eV": {"HSE06": -4.56, "screened hybrid": -4.54, "r²SCAN+rVV10": -4.34, "rev-vdW-DF2": -4.29, "r²SCAN+rVV10 with spin–orbit coupling": -4.34}, "above_the_valence_band_eV": {"HSE06": 1.41, "screened hybrid": 1.76, "r²SCAN+rVV10": 1.27, "rev-vdW-DF2": 1.31, "r²SCAN+rVV10 with spin–orbit coupling": 1.26}, "below_the_conduction_band_eV": {"HSE06": 0.8, "screened hybrid": 1.04, "r²SCAN+rVV10": 0.34, "rev-vdW-DF2": 0.08, "r²SCAN+rVV10 with spin–orbit coupling": 0.34}, "notes_on_the_results": {"caution": ["At the charge 0, r²SCAN+rVV10 has another shape or spin than HSE06, and rev-vdW-DF2 starts from that."]}}], "agreement_of_the_methods": "HSE06, r²SCAN+rVV10 and rev-vdW-DF2 agree on the sign of the formation energy from the elements, and span 0.30 eV, or 11% of the largest. HSE06, screened hybrid, r²SCAN+rVV10 and rev-vdW-DF2 agree on its charge at mid-gap. From the vacuum, the 4 functionals' (+1/0) levels span 0.25 eV, or 11% of HSE06's gap. From the vacuum, the 4 functionals' (0/-1) levels span 0.27 eV, or 12% of HSE06's gap.", "states": [{"charge": 1, "method": "HSE06", "net_spin_μB": 1, "structure": "One Ni lies 0.27 Å outwards and 0.48 Å sideways from a site of Se, with 2 Se at 2.28 and 2.53 Å and 2 Pd at 2.54 and 2.57 Å. Around a taken site of Se, Pd–Se has closed from 3.74 to 3.27 Å. The sheet bends by 0.3 Å across the cell.", "largest_moments_μB": ["Ni 1.02"], "Bader_charges_e": ["Ni +0.46"], "one_electron_levels_in_the_gap_eV": {"HSE06": ["1.26: up, empty, 52% on Se, 41% on Pd, 7% on Ni", "1.41: up, empty, 50% on Se, 40% on Pd, 9% on Ni", "2.05: up, empty, 55% on Se, 40% on Pd, 5% on Ni", "1.27: down, empty, 50% on Se, 41% on Pd, 9% on Ni", "1.48: down, empty, 48% on Se, 39% on Pd, 13% on Ni", "1.99: down, empty, 46% on Se, 36% on Pd, 18% on Ni", "2.13: down, empty, 54% on Se, 38% on Pd, 8% on Ni"], "r²SCAN+rVV10 with spin–orbit coupling": ["0.38: empty", "0.71: empty", "0.79: empty", "0.88: empty", "0.96: empty", "1.51 (×2): empty"]}, "charge_correction_eV": 0.67, "nearest_atoms": ["Ni 0.00 0.00 0.89", "Se -1.22 1.45 -0.39", "Se 1.14 -2.21 0.41", "Pd -1.10 -1.81 -0.50", "Pd 1.97 1.16 -0.28", "Se 1.47 3.29 0.75", "Se 2.60 -1.07 -1.07", "Pd -3.67 0.94 0.04", "Pd -0.78 3.90 0.14"], "next_states_found": [{"higher_by_eV": {"HSE06": 0.12}, "net_spin_μB": 1, "structure": "One Ni lies 1.88 Å inwards and 0.52 Å sideways from a site of Se, with 2 Se at 2.25 and 2.53 Å and 2 Pd at 2.48 and 2.55 Å. The sheet bends by 0.2 Å across the cell."}, {"higher_by_eV": {"HSE06": 0.66}, "net_spin_μB": 3, "structure": "One Ni lies 1.75 Å inwards and 0.63 Å sideways from a site of Se, with 2 Se at 2.25 and 2.44 Å and 2 Pd at 2.45 and 2.67 Å. The sheet bends by 0.4 Å across the cell."}]}, {"charge": 0, "method": "HSE06", "net_spin_μB": 0, "structure": "One Ni lies on a site of Se, with 1 Se at 2.24 Å and 2 Pd at 2.47 and 2.49 Å. The sheet bends by 0.2 Å across the cell.", "largest_moments_μB": ["Ni 0.90", "Pd -0.15", "Pd -0.14", "Se -0.12", "Se -0.11", "Se -0.11"], "Bader_charges_e": ["Ni +0.38"], "one_electron_levels_in_the_gap_eV": {"HSE06": ["1.31: up, empty, 50% on Se, 33% on Pd, 17% on Ni", "1.69: up, empty, 47% on Se, 43% on Pd, 9% on Ni", "1.90: down, empty, 36% on Ni, 34% on Se, 30% on Pd"], "r²SCAN+rVV10 with spin–orbit coupling": ["0.04 (×2): filled", "1.11 (×2): empty", "1.18 (×2): empty"]}, "nearest_atoms": ["Ni 0.00 0.00 0.56", "Se -1.14 1.32 -0.85", "Pd -0.61 -2.23 -0.32", "Pd 2.24 0.69 -0.28", "Se 1.58 -2.80 0.53", "Se 1.63 2.84 0.65", "Pd -3.38 0.66 -0.06", "Se -2.84 -1.52 -0.95", "Se 2.89 -1.54 -0.98", "Pd -0.57 3.58 -0.06"], "next_states_found": [{"higher_by_eV": {"HSE06": 0.06}, "net_spin_μB": 2, "structure": "One Ni lies 0.45 Å inwards and 0.45 Å sideways from a site of Se, with 1 Se at 2.27 Å and 3 Pd at 2.51 (×2) and 3.16 Å. The sheet bends by 0.3 Å across the cell."}, {"higher_by_eV": {"HSE06": 0.16}, "net_spin_μB": 0, "structure": "One Ni lies 1.66 Å inwards and 0.51 Å sideways from a site of Se, with 2 Se at 2.27 and 2.53 Å and 2 Pd at 2.46 and 2.52 Å. The sheet bends by 0.2 Å across the cell. Its moments are opposed (a broken-symmetry state), so this isn't a true gap between multiplets."}]}, {"charge": -1, "method": "HSE06", "net_spin_μB": 1, "structure": "One Ni lies 0.51 Å inwards and 0.33 Å sideways from a site of Se, with 1 Se at 2.30 Å and 2 Pd at 2.46 and 2.49 Å. The sheet bends by 0.4 Å across the cell.", "largest_moments_μB": ["Ni 1.28", "Pd -0.10", "Pd -0.08", "Se -0.07", "Se 0.06", "Se -0.05"], "Bader_charges_e": ["Ni +0.43"], "one_electron_levels_in_the_gap_eV": {"HSE06": ["0.01: up, filled, 68% on Se, 31% on Pd", "0.09: up, filled, 70% on Se, 30% on Pd", "0.69: up, filled, 54% on Se, 29% on Pd, 17% on Ni", "1.87: up, empty, 46% on Pd, 46% on Se, 8% on Ni", "0.25: down, filled, 52% on Se, 28% on Pd, 20% on Ni", "0.37: down, filled, 40% on Se, 34% on Ni, 26% on Pd"], "r²SCAN+rVV10 with spin–orbit coupling": ["0.01: filled", "0.06 (×2): filled", "0.11: filled", "0.16: filled", "0.29: filled", "0.37: filled", "0.60: filled", "1.37: empty", "1.57: empty"]}, "charge_correction_eV": 0.66, "nearest_atoms": ["Ni 0.00 0.00 -0.09", "Se -1.18 1.37 -1.52", "Pd -0.28 -2.44 -0.27", "Pd 2.44 0.41 -0.39", "Se 1.69 2.56 0.40", "Se -2.47 -1.70 -1.02", "Pd -3.18 0.53 -0.36", "Se 1.88 -3.08 0.60", "Pd -0.44 3.43 -0.42", "Se 3.11 -1.83 -0.98"], "next_states_found": [{"higher_by_eV": {"HSE06": 0.21}, "net_spin_μB": 1, "structure": "One Ni lies 1.54 Å inwards and 0.11 Å sideways from a site of Se, with 1 Se at 2.31 Å and 2 Pd at 2.41 and 2.49 Å. The sheet bends by 0.5 Å across the cell."}, {"higher_by_eV": {"HSE06": 0.23}, "net_spin_μB": 3, "structure": "One Ni lies 0.56 Å inwards and 0.11 Å sideways from a site of Se, with 1 Se at 2.29 Å and 2 Pd at 2.48 Å. The sheet bends by 0.4 Å across the cell."}]}], "lowest_neutral_shapes_of_the_search": [{"method": "r²SCAN+rVV10, roughly, in the small cell", "above_the_lowest_eV": 0.0, "net_spin_μB": 0, "structure": "One Ni lies 0.12 Å inwards from a site of Se, with 1 Se at 2.17 Å and 2 Pd at 2.41 and 2.43 Å. The sheet bends by 0.2 Å across the cell."}, {"method": "r²SCAN+rVV10, roughly, in the small cell", "above_the_lowest_eV": 0.2, "net_spin_μB": 0, "structure": "One Ni lies 1.76 Å inwards and 0.45 Å sideways from a site of Se, with 2 Se at 2.19 and 2.56 Å and 2 Pd at 2.37 and 2.43 Å. The sheet bends by 0.3 Å across the cell."}, {"method": "r²SCAN+rVV10, roughly, in the small cell", "above_the_lowest_eV": 0.3, "net_spin_μB": 2, "structure": "One Ni lies 0.57 Å inwards and 0.41 Å sideways from a site of Se, with 1 Se at 2.26 Å and 3 Pd at 2.45 (×2) and 3.13 Å. The sheet bends by 0.3 Å across the cell."}, {"method": "r²SCAN+rVV10, roughly, in the small cell", "above_the_lowest_eV": 1.02, "net_spin_μB": 4, "structure": "One Ni lies 1.41 Å inwards and 0.55 Å sideways from a site of Se, with 2 Se at 2.23 and 2.48 Å and 2 Pd at 2.41 and 2.47 Å. The sheet bends by 0.3 Å across the cell."}], "run_times": ["r²SCAN+rVV10 single point in our DFT code (48 atoms): 26 s on 4 vCPUs (AMD EPYC).", "r²SCAN+rVV10 rough relaxations of the search, up to eight in turn, in our DFT code, 24 runs (48 atoms): 145 to 4,194 s each on 4 vCPUs (AMD EPYC 9755).", "relaxations with a learned potential, and not DFT (48 atoms): 5 s on one shared H100.", "r²SCAN+rVV10 single point in our DFT code, 6 runs (72 atoms): 30 to 225 s each on 16 vCPUs (AMD EPYC, AMD EPYC 9755).", "r²SCAN+rVV10 relaxation in our DFT code, 19 runs (72 atoms): 109 to 627 s each on 16 vCPUs (AMD EPYC 9755, Intel Xeon 6975P-C, Intel Xeon Platinum 8488C).", "HSE06 single point in our DFT code (72 atoms): 16 s on one H200.", "HSE06 relaxation in our DFT code, 26 runs (72 atoms): 13 to 77 s each on one H100.", "HSE06 search for a lower electronic state in our DFT code, 6 runs (72 atoms): 40 to 137 s each on one H100.", "screened hybrid single point in our DFT code (72 atoms): 26 s on one H200.", "screened hybrid single point with a search for a lower electronic state in our DFT code, 5 runs (72 atoms): 91 to 125 s each on one H100.", "rev-vdW-DF2 single point in our DFT code (72 atoms): 23 s on 16 vCPUs (AMD EPYC).", "rev-vdW-DF2 relaxation with a search for a lower electronic state in our DFT code, 5 runs (72 atoms): 133 to 532 s each on 16 vCPUs (AMD EPYC 9755).", "r²SCAN+rVV10 search for a lower electronic state in our DFT code, 5 runs (72 atoms): 474 to 847 s each on 16 vCPUs (AMD EPYC 9755).", "r²SCAN+rVV10 spin–orbit single point in our DFT code (72 atoms): 11 s on one H200.", "r²SCAN+rVV10 spin–orbit single point with a search for a lower electronic state in our DFT code, 4 runs (72 atoms): 19 to 34 s each on one H100."]}